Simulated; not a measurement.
{"series": "Ions by the loss of X from Hf(NHMe2)X4, in the gas", "what_changes": "the ligand X", "about": "These values are gathered from the members' own records, and the series may have further members that aren't given here. A pair of members is compared in the methods that have both. The methods disagree on it if two put it in opposite orders, each by more than any stated margin, and it's otherwise too close to tell if one is within that margin. Signs are counted likewise. A percentage is null where the mean size is within the margin. Agreement between methods doesn't show that they're right.", "quantities": [{"quantity": "the threshold at 0 K of dissociative attachment, with the electron on what is lost, in eV"}, {"quantity": "the threshold at 0 K of dissociative ionisation, in eV", "methods_and_checks": ["A threshold is the least energy that an electron has to bring for the parts at rest, with no barrier or resonance calculated, and a negative one means that the step gives out energy. Single points in PySCF, in a triple-zeta basis with diffuse functions (quadruple zeta for CCSD(T)), on ωB97X-D3(BJ) structures, with a shared spin–orbit shift and, unless the value is vertical, zero-point energy. A member may never have been made. Each ion has the lowest form that any start reached. Other isomers weren't searched for, and may lie lower. The check that follows covers only the members that are marked as within it. On 16 measured thresholds of dissociative ionisation (of halomethanes, three hydrides and three carbonyls), ωB97M-V is off by a mean of 0.25 eV (2.1%), which passes the limit of 3% that was set beforehand, as do its trends."], "members": [{"member": "e⁻ + HfF4(NHMe2) → HfF3(NHMe2)⁺ + F + 2 e⁻ (X = F)", "ωB97M-V": 12.52, "PBE0-D3(BJ)": 12.33, "r²SCAN-D4": 12.5, "B2GP-PLYP-D3(BJ)": 12.5}, {"member": "e⁻ + HfCl4(NHMe2) → HfCl3(NHMe2)⁺ + Cl + 2 e⁻ (X = Cl)", "ωB97M-V": 10.69, "PBE0-D3(BJ)": 10.59, "r²SCAN-D4": 10.65, "B2GP-PLYP-D3(BJ)": 10.66}, {"member": "e⁻ + Hf(OMe)4(NHMe2) → Hf(OMe)3(NHMe2)⁺ + OCH3 + 2 e⁻ (X = OMe, methoxo)", "ωB97M-V": 9.08, "PBE0-D3(BJ)": 8.86, "r²SCAN-D4": 8.9, "B2GP-PLYP-D3(BJ)": 9.07}], "agreement": {"margin": 0.05, "all methods": {"on_each_member's_sign": {"agree": 3, "disagree": 0}, "on_each_pair's_order": {"agree": 3, "disagree": 0}}, "PBE0-D3(BJ) against ωB97M-V": {"on_each_member's_sign": {"agree": 3, "disagree": 0}, "on_each_pair's_order": {"agree": 3, "disagree": 0}, "mean_difference": -0.17, "mean_absolute_difference_as_percent_of_the_mean_size": 1.6, "mean_absolute_difference_in_changes_between_members_as_percent_of_their_mean_size": 3.5}, "r²SCAN-D4 against ωB97M-V": {"on_each_member's_sign": {"agree": 3, "disagree": 0}, "on_each_pair's_order": {"agree": 3, "disagree": 0}, "mean_difference": -0.08, "mean_absolute_difference_as_percent_of_the_mean_size": 0.7, "mean_absolute_difference_in_changes_between_members_as_percent_of_their_mean_size": 4.7}, "B2GP-PLYP-D3(BJ) against ωB97M-V": {"on_each_member's_sign": {"agree": 3, "disagree": 0}, "on_each_pair's_order": {"agree": 3, "disagree": 0}, "mean_difference": -0.02, "mean_absolute_difference_as_percent_of_the_mean_size": 0.2, "mean_absolute_difference_in_changes_between_members_as_percent_of_their_mean_size": 0.6}}}, {"quantity": "the threshold at 0 K of dissociative attachment, with the electron on what remains, in eV"}]}